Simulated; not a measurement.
{"formula": "TlCuZrSeS2", "space_group": "Cmcm", "property": "relaxed structure and formation energy", "method": {"name": "r²SCAN", "program": "our DFT code", "known_error": "On compounds other than oxides and halides in our tests, it missed measured formation enthalpies by 0.06 eV per atom and volumes by 1.6% on average. Its competing phases and elements may have used any of our builds. Put on one zero, their energies agreed within 0.13 meV per atom in nine of ten, but about one magnetic run in fifty ended in another state."}, "notes": ["A learned potential took the relaxation's first steps, and DFT finished it. No distortion of lower symmetry was looked for, except any that an order of spins or orbitals brings, so the crystal may be unstable against one.", "The values with spin–orbit coupling rest on a further run, with no atom moved. All the others leave it out. In our tests on six compounds, our DFT code and VASP differed by 0.01 eV per atom on average in the coupling's effect on the formation energy.", "The hull is built from a list of measured and predicted phases of these elements, in the same method. Most of those were relaxed by a learned potential and then loosely by DFT, which in a few left the potential's cell as it was.", "In our tests the cohesive energies of 22 transition metals missed by 0.4 eV per atom on average, and a compound carries its elements' errors in proportion.", "Without spin–orbit coupling, which lowers free atoms of Tl, Pb, Bi and Po, the cohesive energy is too high.", "Our list of phases has no other structure of this formula, so none was compared.", "r²SCAN puts Cu's and Ag's filled d levels too high, so such a compound's gap is typically 0.6 to 1.1 eV too narrow, and can close."], "caution": "Some of these results are doubtful; see the notes after them.", "values": {"formation_energy_eV_per_atom": -1.117, "energy_above_hull_meV_per_atom": 15, "cohesive_energy_eV_per_atom": 4.47, "band_gap_eV": 0.66, "gap_is_direct": false, "least_direct_gap_eV": 0.69, "density_g_per_cm3": 6.06, "volume_Å3_per_atom": 22.95, "magnetic_order": "none", "formation_energy_with_spin_orbit_eV_per_atom": -1.089, "band_gap_with_spin_orbit_eV": 0.64, "least_direct_gap_with_spin_orbit_eV": 0.68, "dimensions_of_bonding": 3, "is_polar": false, "nearest_neighbours_Å": {"Cu–S": 2.27, "Cu–Se": 2.45, "Zr–S": 2.6, "Tl–S": 3.27}, "neighbours": {"Tl": "6 S (4 at 3.27 and 2 at 3.70 Å), 2 Se at 3.29 Å, 2 Cu at 3.56 Å and 2 Tl at 3.77 Å", "Cu": "2 S at 2.27 Å, 2 Se at 2.45 Å, 4 Zr at 3.18 Å and 2 Tl at 3.56 Å [CuS₂Se₂ tetrahedron, angles 101 to 118°]", "Zr": "4 S at 2.60 Å, 2 Se at 2.72 Å, 4 Cu at 3.18 Å and 2 Zr at 3.77 Å [ZrS₄Se₂ octahedron, angles 87 to 93°]", "Se": "2 Cu at 2.45 Å (101° apart), 2 Zr at 2.72 Å and 2 Tl at 3.29 Å", "S": "1 Cu at 2.27 Å, 2 Zr at 2.60 Å and 3 Tl (2 at 3.27 and 1 at 3.70 Å)"}, "shortest_distances_of_other_pairs_Å": {"Cu–Cu": 3.77}, "lowest_mixture_of_other_formulas": [{"formula": "TlCuZrS3", "space_group": "Cmcm", "share_of_atoms": 0.667, "formation_energy_eV_per_atom": -1.181, "structure_is_from": "the Materials Project"}, {"formula": "TlCuZrSe3", "space_group": "Cmcm", "share_of_atoms": 0.333, "formation_energy_eV_per_atom": -1.031, "structure_is_from": "the Materials Project"}], "energy_above_that_mixture_meV_per_atom": 15}, "structure": {"cell": {"a": 3.766, "b": 14.552, "c": 10.05}, "sites": [["Tl", "4c", 0, 0.2427, 0.25], ["Cu", "4c", 0, 0.5355, 0.25], ["Zr", "4a", 0, 0, 0], ["Se", "4c", 0, 0.9279, 0.25], ["S", "8f", 0, 0.3836, 0.5566]], "relaxed_in": "r²SCAN", "before_relaxation": {"source": "a calculated one from the Open Quantum Materials Database", "space_group": "Cmcm", "cell": {"a": 3.772, "b": 14.587, "c": 10.077}, "sites": [["Tl", "4c", 0, 0.2416, 0.25], ["Cu", "4c", 0, 0.5367, 0.25], ["Zr", "4a", 0, 0, 0], ["Se", "4c", 0, 0.9268, 0.25], ["S", "8f", 0, 0.3821, 0.555]]}}, "notes_on_the_results": {"notes": ["With a gap as narrow as this crystal's, r²SCAN can put the wrong valley lowest, as it does in Ge.", "Through its 2 Se and 6 S, Tl shares faces with 2 Tl, edges with 4 Tl, 3 Cu and 6 Zr, and corners with 4 Cu and 4 Zr. Through its 2 Se and 2 S, Cu shares edges with 3 Tl and 4 Zr, and corners with 4 Tl and 2 Cu (Cu–Se–Cu 101°). Through its 2 Se and 4 S, Zr shares edges with 6 Tl, 4 Cu and 2 Zr, and corners with 4 Tl and 2 Zr (Zr–Se–Zr 135°).", "The formation energy is relative to hcp Tl, fcc Cu, ω-Zr (lower in r²SCAN than its usual form), trigonal Se and orthorhombic S₈.", "No moments survive from a start with parallel spins.", "The band gap is indirect, from the zone-boundary point k = (0, 1, 0) to Γ. The least direct gap lies at Γ. Here k is in the reciprocal axes of the conventional cell."]}, "run_times": {"relaxation_and_ground_state": ["The learned potential PET-MAD, first guess at the structure, which DFT may not use (12 atoms): 9 s on 4 vCPUs (AMD EPYC).", "Our DFT code, r²SCAN single point, 3 runs (12 atoms): from 17 s (81 k-points) to 49 s (48 k-points, spin-polarised) on 4 vCPUs (Intel Xeon), summing to 90 s.", "Our DFT code, r²SCAN relaxation, 2 runs (12 atoms): 11 s (144 k-points, 2 steps) and 15 s (80 k-points, 7 steps) on 16 vCPUs (Intel Xeon).", "Our DFT code, r²SCAN single point with band energies (12 atoms, 96 k-points, bands at 99 k-points): 25 s on 16 vCPUs (Intel Xeon).", "Our DFT code, r²SCAN single point with band energies (12 atoms, 96 k-points, bands at 8 k-points): 26 s on 4 vCPUs (Intel Xeon).", "Our DFT code, r²SCAN+SOC single point with band energies (12 atoms, 81 k-points, bands at 12 k-points): 23 s on 16 vCPUs (Intel Xeon).", "Together these used 28 vCPU-minutes."]}}